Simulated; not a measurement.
{"formula": "Ca3Au2Ga4", "space_group": "C2/m", "property": "surface energy and work function", "of": {"face": "(1 0 0)", "terminations": ["Ga, with Ga at 0.10 Å beneath it as cut", "Ca, with Au at 0.83 Å beneath it as cut"]}, "method": {"name": "r²SCAN on a slab", "program": "dft", "known_error": "In our r²SCAN tests, work functions were 0.2 eV too low on average and up to 0.7 (37 faces of 16 crystals), and five elements' mean surface energies within 21% of measurement; compounds' are untested."}, "notes": ["The surface stress is rough: in our test on one face of a metal, it went from 0.8 to 1.9 N/m with the mesh and the thickness.", "The slab's two sides differ, so its energy and stress are their means, and any pair of numbers is in the order of the terminations.", "The slab is bare and stoichiometric. A learned potential (PET-OMat) chose its cut and starting positions, from which r²SCAN relaxed it, with its middle held. A reconstruction may have been missed, and no other thickness was tried.", "The values leave out spin–orbit coupling."], "values": {"mean_surface_energy_J_per_m2": 0.9, "work_function_eV": [3.6, 2.27], "mean_tensile_surface_stress_averaged_over_directions_N_per_m": -0.3, "outer_atoms_move_out_from_slab_middle_A": [{"Ga": -0.26}, {"Ca": -0.25}]}, "structure": {"cell": {"a": 10.825, "b": 4.45, "c": 8.651, "beta": 111.84}, "sites": [["Ca", "2a", 0, 0, 0], ["Ca", "4i", 0.3191, 0, 0.3517], ["Au", "4i", 0.4021, 0, 0.7328], ["Ga", "4i", 0.0169, 0, 0.3593], ["Ga", "4i", 0.2549, 0, 0.9202]], "relaxed_in": "r²SCAN", "starting_structure": "a calculated one from the Alexandria database", "slab": {"atoms": 27, "thickness_A": 15.1, "surface_cell": {"a": 4.45, "b": 8.65, "gamma": 90.0}}}, "ground_state": {"method": "r²SCAN", "program": "dft", "energy_above_hull_meV_per_atom": 14, "magnetic_order": "none"}, "notes_on_the_results": {"notes": ["The cut breaks 20.8 Ca–Ga (3.08 to 3.53 Å), 10.4 Ca–Au (3.15 Å), 5.2 Ca–Ca (3.66 Å), 2.6 Au–Ga (2.66 Å) and 2.6 Ga–Ga (3.03 Å) bonds per nm², for the two new faces together.", "Another cut of this face gives 0.92 J/m², as the mean of its two sides."]}, "run_times": {"this_property": ["The learned potential PET-OMat, first guess at the structure, which DFT may not use (9 atoms): 8 s on 4 vCPUs (AMD EPYC).", "The learned potential PET-OMat, screening and relaxations of candidate slabs, 3 runs (at most 112 atoms): from 1.7 min (1 face) to 5.9 min (15 faces) on 16 vCPUs, summing to 9.4 min.", "r²SCAN relaxation in a fixed cell, 6 runs (cell with vacuum): from 47 s (18 atoms, 81 k-points, 4 steps) to 4.0 min (54 atoms, 27 k-points, 5 steps) on 16 vCPUs, summing to 14 min.", "r²SCAN single point, 10 runs: from 29 s (9 atoms, 1,183 k-points) to 3.3 min (54 atoms, 52 k-points, cell with vacuum) on 16 vCPUs, summing to 16 min.", "Together these used 10 vCPU-hours.", "These runs were for 6 cuts of its faces together."]}}